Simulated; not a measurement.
{"formula": "Sc8CoAg2", "space_group": "Cm", "property": "relaxed structure and formation energy", "method": {"name": "r²SCAN", "program": "dft", "known_error": "On alloys and other crystals with few anions or none in our tests, it missed measured formation enthalpies by 0.05 eV per atom and volumes by 1.5% on average. Its competing phases and elements may have used any of our builds. Put on one zero, their energies agreed within 0.13 meV per atom in nine of ten, but about one magnetic run in fifty ended in another state."}, "notes": ["A learned potential took the relaxation's first steps, and DFT finished it. No distortion of lower symmetry was looked for, except any that an order of spins or orbitals brings, so the crystal may be unstable against one.", "The hull is built from a list of measured and predicted phases of these elements, in the same method. Most of those were relaxed by a learned potential and then loosely by DFT, which in a few left the potential's cell as it was.", "In our tests the cohesive energies of 22 transition metals missed by 0.4 eV per atom on average, and a compound carries its elements' errors in proportion.", "The states at the Fermi level are averaged over about 0.1 eV.", "A label such as Sc1 counts that element's sites, in the structure's order.", "The formation energy is relative to hcp Sc (ferromagnetic in r²SCAN, unlike the real metal; the moments lower that metal by about 40 meV per Sc atom), ferromagnetic fcc Co (lower in r²SCAN than its usual form) and fcc Ag.", "Our list of phases has no other structure of this formula, so none was compared.", "r²SCAN puts the magnetic metals Cr, Fe and Co too low in energy beside many of their compounds, so one that has been made can seem unstable, most of all where that element is among its competing phases. In our tests, the formation energies of CoSb, Co₂P, Zr₂Co, HfCo₂, FeGe, FeSi and Cr₃Si lay about 0.1 to 0.2 eV per atom above measured ones, but those of Pt's alloys with Cr or Fe (CrPt₃, FePt, FePt₃ and Fe₃Pt) lay about as far below."], "caution": "Some of these results are doubtful; see the notes after them.", "values": {"formation_energy_eV_per_atom": -0.077, "energy_above_hull_meV_per_atom": 91, "cohesive_energy_eV_per_atom": 3.96, "band_gap_eV": 0.0, "states_at_fermi_level_per_eV_per_atom": 0.71, "unenhanced_sommerfeld_coefficient_mJ_per_K2_per_mol_of_atoms": 1.67, "density_g_per_cm3": 4.39, "volume_Å3_per_atom": 21.82, "magnetic_order": "ferromagnetic", "kind_of_order_is_decided_in_this_method": false, "net_moment_μB_per_formula_unit": 0.95, "dimensions_of_bonding": 3, "is_polar": true, "nearest_neighbours_Å": {"Sc–Co": 2.35, "Sc–Ag": 2.74}, "neighbours": {"Sc1": "1 Co at 2.40 Å, 10 Sc at 3.13 to 3.38 Å and 2 Ag at 3.49 Å", "Sc2": "1 Co at 2.35 Å and 10 Sc at 3.13 to 3.36 Å", "Sc3 and Sc5": "1 Co at 2.50 to 2.53 Å, 2 Ag at 2.74 to 3.07 Å and 9 Sc at 3.09 to 3.48 Å", "Sc4": "4 Ag at 3.04 to 3.13 Å, 8 Sc at 3.26 to 3.48 Å and 1 Co at 3.28 Å", "Co": "8 Sc (6 at 2.35 to 2.53 and 2 at 3.28 Å)", "Ag": "9 Sc at 2.74 to 3.49 Å"}, "shortest_distances_of_other_pairs_Å": {"Ag–Ag": 3.64}, "lowest_mixture_of_other_formulas": [{"formula": "Sc2CoAg", "space_group": "P4/mmm", "share_of_atoms": 0.364, "formation_energy_eV_per_atom": -0.314, "structure_is_from": "Alexandria"}, {"formula": "Sc", "share_of_atoms": 0.364}, {"formula": "Sc2Ag", "space_group": "Fd-3m", "share_of_atoms": 0.273, "formation_energy_eV_per_atom": -0.195, "structure_is_from": "Alexandria"}], "energy_above_that_mixture_meV_per_atom": 91}, "structure": {"cell": {"a": 6.943, "b": 14.843, "c": 5.538, "beta": 122.73}, "sites": [["Sc", "2a", 0, 0, 0], ["Sc", "2a", 0.4646, 0, 0.6459], ["Sc", "4b", -0.0056, 0.1107, 0.485], ["Sc", "4b", 0.2278, 0.3071, 0.787], ["Sc", "4b", 0.4657, 0.114, 0.123], ["Co", "2a", 0.7205, 0, 0.4917], ["Ag", "4b", 0.2214, 0.2126, 0.2876]], "relaxed_in": "r²SCAN", "before_relaxation": {"source": "a calculated one from the Alexandria database", "space_group": "Cm", "cell": {"a": 7, "b": 14.723, "c": 5.547, "beta": 122.67}, "sites": [["Sc", "2a", 0, 0, 0], ["Sc", "2a", 0.4599, 0, 0.6248], ["Sc", "4b", 0.0035, 0.1107, 0.4877], ["Sc", "4b", 0.2296, 0.3073, 0.7757], ["Sc", "4b", 0.4732, 0.1133, 0.1103], ["Co", "2a", 0.728, 0, 0.4873], ["Ag", "4b", 0.224, 0.211, 0.2738]]}}, "notes_on_the_results": {"notes": ["The magnetic order is undecided, since a rougher run with opposed spins, which are slight within the atomic spheres, ended near or below parallel spins and wasn't followed up. DFT often gives a metal weak moments that the real one lacks, so this one's may not be real."]}, "run_times": {"relaxation_and_ground_state": ["The learned potential PET-OMat, first guess at the structure, which DFT may not use (11 atoms): 8 s on 4 vCPUs (AMD EPYC).", "r²SCAN single point, 2 runs (11 atoms): 57 s (175 k-points, light settings) and 91 s (40 k-points, spin-polarised) on 4 vCPUs (Intel Xeon).", "r²SCAN single point, 11 runs: from 29 s (11 atoms, 384 k-points) to 3.6 min (11 atoms, 384 k-points, spin-polarised) on 16 vCPUs (Intel Xeon), summing to 12 min.", "r²SCAN relaxation, 3 runs (11 atoms): from 27 s (160 k-points, 5 steps) to 1.8 min (160 k-points, spin-polarised, 6 steps) on 16 vCPUs (Intel Xeon), summing to 3.3 min.", "r²SCAN single point with band energies (11 atoms, 384 k-points, bands at 293 k-points, spin-polarised): 4.1 min on 16 vCPUs (Intel Xeon).", "Together these used 5.5 vCPU-hours."]}}